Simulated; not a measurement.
{"formula": "Na2CoO3", "space_group": "C2/m", "property": "effective masses", "method": {"name": "r²SCAN+U without spin–orbit coupling or phonons, as the bare bands' conductivity masses, averaged over each edge's carriers at 300 K", "program": "The DFT code and BoltzTraP2 26.3.1"}, "notes": ["A carrier's mass is the harmonic mean over directions.", "The distance to the next band is the least at one k-point, among the states within 0.1 eV of the edge.", "The moments are held in their order, which a real crystal may have lost at 300 K. Another order, even of nearly the same energy, can halve or double a heavy mass.", "These masses can depend strongly on the U, and with the same U two codes differed by a quarter in one of our tests. Real carriers in such a crystal may hop as small polarons, which are left out.", "Coordinates of k are in the reciprocal axes of the conventional cell.", "The remaining notes are on the crystal's structure and ground state.", "In our tests on oxides, the gap in r²SCAN with a U missed measured ones by 0.5 eV on average, and was about as often too wide as too narrow.", "r²SCAN+U can choose the wrong magnetic order, or give one to a crystal that really has none."], "caution": "Some of these results are doubtful; see the notes after them.", "values": {"electron_mass_mₑ": 2.5, "electron_masses_by_direction_mₑ": {"along b": 1.7, "at 8° from [101]": 2.2, "at 3° from [10−1]": 6.8}, "electron_density_of_states_mass_mₑ": 3.9, "effective_density_of_conduction_states_at_300_K_per_cm3": 1.9e+20, "conduction_bottom_at": "near k = (0.19, 1, 0.25)", "distance_to_the_next_conduction_band_of_its_spin_eV": 0.11, "hole_mass_mₑ": 3.2, "hole_masses_by_direction_mₑ": {"at 15° from a": 2.1, "along b": 3.8, "at 15° from the normal to the ab plane": 5.2}, "hole_density_of_states_mass_mₑ": 3.2, "effective_density_of_valence_states_at_300_K_per_cm3": 1.4e+20, "valence_top_at": "zone-boundary point k = (0, 1, 0)", "distance_to_the_next_valence_band_of_its_spin_eV": 0.39}, "structure": {"cell": {"a": 5.151, "b": 8.874, "c": 5.576, "beta": 108.92}, "sites": [["Na", "2a", 0, 0, 0], ["Na", "2d", 0, 0.5, 0.5], ["Na", "4g", 0, 0.344, 0], ["Co", "4h", 0, 0.1711, 0.5], ["O", "4i", 0.1894, 0, 0.6973], ["O", "8j", 0.2502, 0.1916, 0.3008]], "relaxed_in": "r²SCAN+U (U = 2.3 eV on Co)", "starting_structure": "a calculated one from the Alexandria database"}, "ground_state": {"method": "r²SCAN+U", "program": "dft", "energy_above_hull_meV_per_atom": 43, "magnetic_order": "antiferromagnetic"}, "notes_on_the_results": {"notes": ["The gap of these bands, 1.44 eV, is well under HSE06's, 2.73, but HSE06 can overstate the gaps of such compounds, so either may be the nearer."], "on_the_method": {"known_error": "We have no test on magnets or on bands as narrow as its holes', whose masses depend strongly on the functional and the U, and whose real carriers often hop as small polarons."}}, "run_times": {"this_property": ["r²SCAN+U single point with band energies, 6 runs (12 atoms, 336 k-points, spin-polarised): from 19 s (bands at 1 k-point) to 54 s (bands at 288 k-points) on 16 vCPUs, summing to 3.3 min.", "BoltzTraP2, band interpolation and Boltzmann transport (12 atoms, 10 bands, 452 irreducible k-points): 15 s on 4 vCPUs (AMD EPYC).", "Together these used 53 vCPU-minutes."]}}